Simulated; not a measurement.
{"formula": "C16H11NO2", "space_group": "P-1", "property": "refractive index and optical absorption", "method": {"name": "r²SCAN+rVV10 by independent particles, moved to HSE06's gap, without excitons, local fields, phonons or spin–orbit coupling", "program": "dft", "known_error": "In our tests on three crystals of molecules or rare-gas atoms the refractive index was 6 to 9% too high, partly because their relaxed cells are denser than the measured ones."}, "notes": ["Local fields, which are strong in a molecule or a molecular ion, would lower the index most along its bonds, and can halve the birefringence, though they hardly changed a carbonate's.", "The onsets rest on HSE06's gap, which is too narrow in such crystals, and leave out excitons, which lower a real edge and so take back much of that error, or reverse it. In our two tests, that gap lay 0.3 and 0.4 eV above the measured edge of absorption.", "The remaining notes are on the crystal's structure and ground state.", "In a crystal of molecules, the gap in r²SCAN+rVV10 was typically 35 to 45% narrower than by G₀W₀ in our tests."], "values": {"refractive_index_at_long_wavelengths": 1.91, "electronic_permittivity": 3.64, "refractive_index_at_589_nm": 2.01, "refractive_index_at_589_nm_by_polarisation": {"at 38° from c": 1.62, "at 40° from a": 2.12, "at 49° from b": 2.23}, "birefringence_at_long_wavelengths": 0.492, "birefringence_at_589_nm": 0.611, "abbe_number": 11, "onset_of_direct_absorption_at_1_per_μm_eV": 3.3, "onset_above_band_gap_eV": 0.2, "onset_of_direct_absorption_at_10_per_μm_eV": 3.43, "direct_absorption_at_589_nm_per_μm": 0, "efficiency_of_an_ideal_solar_cell_0.5_μm_thick_by_direct_absorption_percent": 2.1}, "structure": {"cell": {"a": 6.995, "b": 9.397, "c": 9.173, "alpha": 105.44, "beta": 92.91, "gamma": 103.96}, "sites": [["C", "2i", 0.003, 0.133, 0.3508], ["C", "2i", 0.0465, 0.1369, 0.8016], ["C", "2i", 0.0726, 0.7366, 0.6098], ["C", "2i", 0.1135, 0.0009, 0.7638], ["C", "2i", 0.1238, 0.8598, 0.2783], ["C", "2i", 0.1511, 0.2758, 0.9242], ["C", "2i", 0.1842, 0.1257, 0.4249], ["C", "2i", 0.1899, 0.4202, 0.8998], ["C", "2i", 0.2041, 0.2701, 0.0711], ["C", "2i", 0.2371, 0.9896, 0.3899], ["C", "2i", 0.2528, 0.7372, 0.6773], ["C", "2i", 0.2804, 0.5485, 0.0194], ["C", "2i", 0.2991, 0.9976, 0.8296], ["C", "2i", 0.2933, 0.4044, 0.1845], ["C", "2i", 0.3208, 0.2599, 0.5399], ["C", "2i", 0.3672, 0.8692, 0.7879], ["H", "2i", 0.0139, 0.3642, 0.4767], ["H", "2i", 0.1542, 0.4325, 0.7883], ["H", "2i", 0.171, 0.1619, 0.0977], ["H", "2i", 0.1733, 0.7562, 0.2531], ["H", "2i", 0.308, 0.6364, 0.6426], ["H", "2i", 0.3128, 0.6618, 1.0027], ["H", "2i", 0.3351, 0.4044, 0.3002], ["H", "2i", 0.3706, 0.9821, 0.448], ["H", "2i", 0.3921, 0.1008, 0.9096], ["H", "2i", 0.5125, 0.8712, 0.8369], ["H", "2i", 0.4664, 0.6821, 0.294], ["O", "2i", 0.3209, 0.3932, 0.5538], ["O", "2i", 0.4461, 0.2216, 0.6257], ["N", "2i", 0.3323, 0.5418, 0.1592]], "relaxed_in": "r²SCAN+rVV10", "starting_structure": "a measured one from the Crystallography Open Database"}, "ground_state": {"method": "r²SCAN+rVV10", "program": "dft", "energy_above_hull_meV_per_atom": 186, "magnetic_order": "none"}, "notes_on_the_results": {"notes": ["Every transition is moved up by 0.64 eV, which makes the least direct gap 3.24 eV, as in HSE06. The band gap in HSE06 is 3.11 eV, and without phonons nothing is absorbed between the two.", "The transition across r²SCAN+rVV10's least direct gap, at Γ, is forbidden or nearly so: its Kane energy 2|p|²/m is under 0.01 eV. The first transition at that point whose mean Kane energy is 1 eV or more lies 1.06 eV higher.", "Some polarisation reaches 1 per μm at 3.29 eV, and at 3.45 eV all of them do, a spread of 0.16 eV. The first polarisation lies at 51° from c and the last at 28° from c, 79° apart.", "Up to 10 eV, the mean ε₂, smoothed by 0.1 eV, has peaks of 4.3 at 3.6 eV, 3.5 at 4.4 eV, 5.0 at 5.0 eV and 4.0 at 6.0 eV.", "Sunlight (AM1.5G) offers 1.3 mA/cm² above the band gap of 3.11 eV, of which a film 500 nm thick on a mirror, with no reflection at its front, absorbs 0.8 by direct transitions. With only the radiative loss of a perfect absorber with that gap, a film's efficiency would be 2.1%.", "The remaining notes are on the crystal's structure and ground state.", "Its volume ends 7% smaller than in the measured structure from which it began. The calculation leaves out thermal and zero-point expansion."]}, "run_times": {"this_property": ["HSE06 single point with band energies (60 atoms, 24 k-points, bands at 4 k-points): 61 s on 32 vCPUs (Intel Xeon).", "r²SCAN+rVV10 single point with independent-particle optics (60 atoms, 36 k-points, 232 bands, k·p interpolation between the k-points): 43 s on 16 vCPUs (AMD EPYC).", "r²SCAN+rVV10 single point with independent-particle optics (60 atoms, 36 k-points, 1 k-point for the optics, 83 empty bands): 45 s on 16 vCPUs (Intel Xeon).", "Together these used 56 vCPU-minutes."]}}